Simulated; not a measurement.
{"formula": "CeCoSiN", "space_group": "P4/nmm", "property": "band gap", "method": {"name": "HSE06, without phonons or spin–orbit coupling", "program": "dft", "known_error": "In our tests HSE06 left no gap in two magnets that are measured to have one of about 1 eV or more."}, "notes": ["The calculation keeps the crystal's symmetry, so it could miss a gap that needs orbitals or charges to order, or atoms to pair.", "The remaining notes are on the crystal's structure and ground state.", "r²SCAN leaves the 4f electron of trivalent Ce at the Fermi level, which can make an insulator a metal. A partly filled 4f shell has several states in r²SCAN, and a calculation can end in one that is up to 0.1 eV per atom above the lowest.", "r²SCAN can give a metal moments that are too large, or that the real one lacks, and can choose the wrong order."], "structure": {"origin_choice": 2, "cell": {"a": 3.758, "c": 8.054}, "sites": [["Ce", "2c", 0.25, 0.25, 0.3355], ["Co", "2a", 0.75, 0.25, 0], ["Si", "2c", 0.25, 0.25, 0.8525], ["N", "2c", 0.25, 0.25, 0.6307]], "relaxed_in": "r²SCAN", "starting_structure": "a calculated one from the Alexandria database"}, "values": {"band_gap_eV": 0.0, "sizes_of_the_largest_moments_within_atomic_spheres_μB": {"Ce": 0.89}}, "ground_state": {"method": "r²SCAN", "program": "dft", "energy_above_hull_meV_per_atom": 0, "band_gap_eV": 0.0, "magnetic_order": "antiferromagnetic"}, "run_times": {"this_property": ["HSE06 single point with band energies (16 atoms, 98 k-points, bands at 11 k-points, spin-polarised): 17 min on 16 vCPUs (AMD EPYC).", "HSE06 single point with band energies (16 atoms, 98 k-points, bands at 11 k-points, spin-polarised): 10 min on 32 vCPUs (Intel Xeon).", "PBEsol+U single point, 2 runs (16 atoms, 16 k-points, spin-polarised): 17 s each on 4 vCPUs (Intel Xeon).", "PBEsol+U search for the lowest filling of the orbitals (16 atoms, 16 k-points, spin-polarised, light settings): 46 s on 4 vCPUs (Intel Xeon).", "Together these used 10 vCPU-hours."]}}